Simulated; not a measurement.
{"formula": "Y2Si2O7", "space_group": "P2_1/c", "property": "vacancy", "of": {"defect": "O vacancy", "site": ["O", "2a", 0, 0, 0], "charge": 0}, "method": {"name": "r²SCAN supercell, relaxed in a fixed cell", "program": "dft", "known_error": "In 25 pure metals the vacancy's energy was 0.3 eV from the measured one on average and up to 1.1 eV off, and O's in twelve oxides 0.8 eV and up to 1.9; no alloy or metallic compound was checked, and of magnetic compounds only two oxides, whose O vacancies were 0.3 and 0.9 eV too high."}, "notes": ["It is in a supercell of 88 atoms that repeats every 10.4 Å.", "In the compound the chemical potential of O is at most its element's, and wherever it is lower, the vacancy costs less by as much.", "Only the neutral defect was calculated, though in a crystal with a gap a charged one may cost less.", "An element's sites are numbered in the order in which the structure lists them.", "The remaining notes are on the crystal's structure and ground state.", "The gap in r²SCAN is typically 20 to 30% too narrow, by our tests."], "values": {"formation_energy_with_its_atom_put_in_its_element_eV": 6.07, "the_same_with_no_atom_moved_eV": 6.73, "element_as": "O₂ molecules", "change_of_net_moment_muB": 0.0}, "structure": {"cell": {"a": 4.701, "b": 10.852, "c": 5.595, "beta": 96.09}, "sites": [["Y", "4e", 0.388, 0.1507, 0.5927], ["Si", "4e", 0.1405, 0.6118, 0.3566], ["O", "2a", 0, 0, 0], ["O", "4e", 0.1178, 0.2019, 0.2512], ["O", "4e", 0.2946, 0.5513, 0.135], ["O", "4e", 0.3771, 0.6823, 0.5399]], "relaxed_in": "r²SCAN", "starting_structure": "a calculated one from the Materials Project"}, "ground_state": {"method": "r²SCAN", "program": "dft", "energy_above_hull_meV_per_atom": 0, "magnetic_order": "none"}, "notes_on_the_results": {"notes": ["Of the sites that DFT relaxed, the cheapest is O1.", "Relaxing moves the nearest atoms: 2 Si by 0.30 Å inwards. The distances that shorten by 0.4 Å or more, to under 3.6 Å, are 1 Si–Si from 3.26 to 2.66 Å and 2 O–Si from 4.06 to 3.57 Å.", "The crystal's gap in r²SCAN is 5.62 eV, and the vacancy leaves 2.0 electrons in it, about 0.9 eV above the valence band.", "A learned potential (PET-OMat) gave DFT its first guesses, and found no other low minimum by pushing the atoms around this vacancy. From the undistorted crystal, DFT reached the same energy. Also relaxed: O4, 0.33 eV higher (its largest move is Si's 0.22 Å and its highest filled level lies about 1.9 eV above the valence band); O2, 0.35 eV higher (its largest move is Si's 0.21 Å and its highest filled level lies about 2.0 eV above the valence band); O3, 0.45 eV higher (its largest move is Si's 0.19 Å and its highest filled level lies about 2.0 eV above the valence band)."]}, "run_times": {"this_property": ["The learned potential PET-OMat, relaxations of a supercell with a vacancy (87 atoms, 4 defect positions): 2.7 min on 16 vCPUs (AMD EPYC).", "r²SCAN relaxation in a fixed cell, 6 runs (6 k-points): from 27 s (88 atoms, 5 steps) to 38 s (87 atoms, 7 steps) on 16 vCPUs (AMD EPYC), summing to 3.3 min.", "r²SCAN single point, 16 runs: from 12 s (22 atoms, 64 k-points) to 43 s (87 atoms, 6 k-points, spin-polarised) on 16 vCPUs, summing to 7.7 min.", "r²SCAN single point (22 atoms, 24 k-points): 11 s on 4 vCPUs (AMD EPYC).", "Together these used 3.7 vCPU-hours.", "Its runs, timed or not, include those on the perfect crystal, but not any shared ones behind its element's energy."]}}